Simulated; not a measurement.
{"series": "MoI* → Mo* + I* on Mo(110)", "what_changes": "the layer that covers the face", "about": "These values are gathered from the members' own records, and the series may have further members that aren't given here. A pair of members is compared in the methods that have both. The methods disagree on it if two put it in opposite orders, each by more than any stated margin, and it's otherwise too close to tell if one is within that margin. Signs are counted likewise. A percentage is null where the mean size is within the margin. Agreement between methods doesn't show that they're right.", "quantities": [{"quantity": "the top above the reactants, in eV", "methods_and_checks": ["Plane-wave PAW DFT. rev-vdW-DF2 made the structures and vibrations, from starts that learned potentials proposed, and r²SCAN+rVV10, optB88-vdW and RPBE are single points on those structures. optB88-vdW is close kin to rev-vdW-DF2, so their agreement shows little. RPBE has no dispersion, so it binds large fragments too weakly, to the slab and to each other. A star marks what is adsorbed. Energies are electronic, with no zero-point energy unless they say so. PET-MAD ran with D3 dispersion. A covered cell keeps its whole layer, and no barrier to getting through that is counted. Against 15 barriers of small molecules on Ru, Rh, Ir and NiAl, derived from measurements (three are those of functionals that match molecular beams, one of them RPBE), the mean absolute error was 0.41 eV (46% of the mean size) in rev-vdW-DF2, 0.50 (55%) in r²SCAN+rVV10, 0.35 (39%) in optB88-vdW and 0.16 (18%) in RPBE. On average rev-vdW-DF2 put the 7 from the gas 0.56 eV (77%) too low, the 5 splittings on the surface 0.29 eV (31%) too low and the 3 recombinations 0.28 eV (22%) too high. In rev-vdW-DF2, 29 differences between them of over 0.2 eV (0.87 on average) were 58% off, and 86% had the right sign. So rev-vdW-DF2 missed our pass mark (0.2 eV and 25%, with differences under 50% off and 85% right in sign). RPBE met it. Trends between faces are barely tested. No measured case had a halogen, a precursor or a large ligand, or was on Mo or a silicide. That check is of clean faces. Among spectators only two values were checked, water's binding among O on Ru and CO's barrier to burning among O on Rh (with 0.44 of a layer, against the measured 0.5), and the mean absolute error was 0.18 eV (20% of the mean size) in rev-vdW-DF2, 0.33 (37%) in r²SCAN+rVV10, 0.18 (21%) in optB88-vdW and 0.27 (30%) in RPBE. These are too few for a pass."], "members": [{"member": "none", "rev-vdW-DF2": 0.15, "r²SCAN+rVV10": 0.18, "optB88-vdW": 0.13, "RPBE": 0.11}, {"member": "O*, 9 in the cell, or 8.0 a nm²", "note": "Its own record lists doubts. ", "r²SCAN+rVV10": 1.05, "optB88-vdW": 0.99, "RPBE": 1.02}, {"member": "Si*, 16 in the cell, or 14.3 a nm²", "note": "Its own record lists doubts. ", "rev-vdW-DF2": 0.18, "r²SCAN+rVV10": 0.26, "optB88-vdW": 0.19, "RPBE": 0.02}]}]}